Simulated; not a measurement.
{"formula": "NiBi", "space_group": "Cmcm", "property": "dilute substitutional solute", "of": {"solute": "Cu"}, "method": {"name": "r²SCAN supercell, relaxed in a fixed cell and corrected for its strain", "program": "dft", "known_error": "In pure non-magnetic metals, plain r²SCAN missed 22 measured heats of solution by 0.13 eV on average and up to 0.5, 32 changes of volume by 0.6 Å³ and up to 3.8, with transition metals' the worst, and 18 bindings with a vacancy by 0.07 eV and up to 0.2, and all three heats at saturation were 0.3 to 0.7 eV too high; no compound was checked."}, "notes": ["One atom of Cu took the place of one of Ni or Bi in a supercell of 48 atoms that repeats every 10.0 Å, and the atoms were relaxed in the fixed cell. Each of two unlike sites was calculated.", "The values leave out spin–orbit coupling."], "caution": "The crystal's structure or ground state is in some doubt; see the notes after the results.", "values": {"replaces": "Ni", "heat_of_solution_from_its_element_eV": 0.1, "chemical_potential_of_the_replaced_atom_for_that_heat_from_its_element_eV": 0.0, "heat_of_solution_at_saturation_eV": 0.1, "change_of_volume_Å3_per_solute_atom": 4.1}, "structure": {"cell": {"a": 3.721, "b": 10, "c": 4.016}, "sites": [["Ni", "4c", 0, 0.0758, 0.25], ["Bi", "4c", 0, 0.3611, 0.25]], "relaxed_in": "r²SCAN", "starting_structure": "a calculated one from the Materials Cloud three-dimensional crystals database, as copied in the data set Massive Atomic Diversity"}, "ground_state": {"method": "r²SCAN", "program": "dft", "energy_above_hull_meV_per_atom": 139, "magnetic_order": "none"}, "notes_on_the_results": {"notes": ["Its heat of solution on Ni is 0.10 eV, counted from fcc Cu (space group Fm-3m). By these energies the host lies above a mixture of other phases, and so can't grow in equilibrium. The conditions that those would set stand in for its growth, with a chemical potential, counted from the element at 0 K, of 0.00 eV for Ni. The heat would be 0.91 eV on Bi. None of the compounds of Cu that were calculated would form first in that growth, so the heat at saturation is the same. The higher the heat at saturation, the less dissolves. The host lies 139 meV per atom above its competing phases of other formulas, and is taken as level with them for the chemical potentials, which is a convention: setting them by the host and some of those phases could move a heat by many times that much.", "With the Cu on Ni, relaxing moves the nearest atoms: 2 Ni by 0.05 Å inwards; 7 Bi by 0.06 Å outwards on average. The Cu ends 0.02 Å off the site, and as nearest neighbours has 2 Ni at 2.48 Å and 7 Bi at 2.87 to 2.91 Å. By the cell's stress and the host's bulk modulus, each atom of Cu would swell the crystal by 4.1 Å³, or 22% of a mean atom's volume. The Cu has next to no moment.", "On Bi the Cu would change the volume by −12.1 Å³, and has 7 Ni at 2.60 to 3.20 Å and 2 Bi at 3.10 Å.", "No site between the atoms was calculated. Each cell was relaxed again after the Cu had been pushed 0.3 Å off its place, so that no symmetry could hold it. That gained no more than 0.02 eV. A lower form may still have been missed. Zero-point motion and the entropy of vibrations are left out.", "The remaining notes are on the crystal's structure and ground state.", "Another structure of this formula, one from the Materials Project in space group P6_3/mmc, lies 115 meV per atom below the crystal."]}, "run_times": {"this_property": ["Choice of a supercell: 3 s on 16 vCPUs (Intel Xeon).", "r²SCAN single point, 3 runs (4 atoms, 2,304 k-points): 29 to 30 s each on 4 vCPUs (Intel Xeon), summing to 88 s.", "r²SCAN single point, 4 runs (48 atoms): from 78 s to 3.6 min (both of those: 192 k-points) on 16 vCPUs, summing to 8.0 min.", "r²SCAN relaxation in a fixed cell, 6 runs (48 atoms, 3×3×3 k-mesh): from 37 s (3 steps) to 1.7 min (5 steps) on 16 vCPUs, summing to 6.7 min.", "Together these used 4.0 vCPU-hours.", "Its runs, timed or not, include those on the perfect crystal, but not any shared ones behind its elements' energies and its competing phases."]}}